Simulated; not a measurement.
{"formula": "Y3BeCrS7", "space_group": "P6_3", "property": "infrared spectrum", "method": {"name": "r²SCAN, from the harmonic vibrations at Γ and the Born charges, with those charges from Berry phases, and with the electronic permittivity in HSE06", "program": "dft", "known_error": "In our tests of r²SCAN on 200 measured infrared and Raman lines of 41 crystals, half of the frequencies were within 1.6% and nine in ten within 7%, soft ones worst, but no intensity was compared with a measurement; none of those tests was on a magnet."}, "notes": ["In our tests HSE06's electronic permittivity was 5% below the measured one in MnO, and 7 to 25% below PBEsol+U's in four oxides.", "By symmetry, the optical modes are 12E2, seen in Raman spectra alone; 11A + 11E1, seen in both Raman and infrared spectra; and 12B, seen in neither.", "Only a few kinds of bond are examined in naming a mode's motion, so it may also stretch others.", "The lines are at their harmonic, transverse frequencies. Stability away from Γ wasn't calculated. Intensities are areas, averaged over directions and for a mole of the formula as it's written. A relative one has the largest as 100, and is null where symmetry forbids the line. Brackets give the direction of the field that is absorbed. Only the main shares of the kinetic energy are given.", "The remaining notes are on the crystal's structure and ground state.", "r²SCAN can choose the wrong magnetic order, or give one to a crystal that really has none."], "caution": "The crystal's structure or ground state is in some doubt; see the notes after the results.", "values": {"infrared_active_lines": 22, "strongest_line_cm-1": 180, "its_intensity_km_per_mol": 1248, "total_intensity_km_per_mol": 6323, "highest_polar_longitudinal_frequency_cm-1": 555, "lines": [{"frequency_cm-1": 72, "symmetry": "A (∥ c)", "relative_intensity": 0, "raman_active": true, "kinetic_energy": "Y 77%, S 21%"}, {"frequency_cm-1": 84, "symmetry": "B", "relative_intensity": null, "raman_active": false, "kinetic_energy": "Y 87%"}, {"frequency_cm-1": 94, "symmetry": "E2", "relative_intensity": null, "raman_active": true, "kinetic_energy": "Y 81%, S 19%"}, {"frequency_cm-1": 98, "symmetry": "A (∥ c)", "relative_intensity": 5, "raman_active": true, "kinetic_energy": "S 50%, Cr 27%, Y 22%"}, {"frequency_cm-1": 102, "symmetry": "E1 (⊥ c)", "relative_intensity": 1, "raman_active": true, "kinetic_energy": "Y 81%, S 16%"}, {"frequency_cm-1": 105, "symmetry": "E2", "relative_intensity": null, "raman_active": true, "kinetic_energy": "Y 82%, S 17%"}, {"frequency_cm-1": 112, "symmetry": "E1 (⊥ c)", "relative_intensity": 14, "raman_active": true, "kinetic_energy": "Y 71%, S 16%"}, {"frequency_cm-1": 113, "symmetry": "B", "relative_intensity": null, "raman_active": false, "kinetic_energy": "Y 70%, S 25%"}, {"frequency_cm-1": 136, "symmetry": "E2", "relative_intensity": null, "raman_active": true, "kinetic_energy": "Y 75%, S 23%"}, {"frequency_cm-1": 146, "symmetry": "E1 (⊥ c)", "relative_intensity": 7, "raman_active": true, "kinetic_energy": "S 44%, Y 34%, Cr 20%"}, {"frequency_cm-1": 162, "symmetry": "A (∥ c)", "relative_intensity": 2, "raman_active": true, "kinetic_energy": "S 79%"}, {"frequency_cm-1": 166, "symmetry": "B", "relative_intensity": null, "raman_active": false, "kinetic_energy": "Y 58%, S 42%"}, {"frequency_cm-1": 180, "symmetry": "E1 (⊥ c)", "relative_intensity": 100, "raman_active": true, "kinetic_energy": "S 57%, Y 37%"}, {"frequency_cm-1": 182, "symmetry": "E2", "relative_intensity": null, "raman_active": true, "kinetic_energy": "S 73%"}, {"frequency_cm-1": 187, "symmetry": "B", "relative_intensity": null, "raman_active": false, "kinetic_energy": "S 64%, Y 32%"}, {"frequency_cm-1": 188, "symmetry": "E2", "relative_intensity": null, "raman_active": true, "kinetic_energy": "Cr 50%, S 48%"}, {"frequency_cm-1": 193, "symmetry": "A (∥ c)", "relative_intensity": 21, "raman_active": true, "kinetic_energy": "S 59%, Y 39%"}, {"frequency_cm-1": 207, "symmetry": "B", "relative_intensity": null, "raman_active": false, "kinetic_energy": "S 48%, Cr 48%"}, {"frequency_cm-1": 216, "symmetry": "A (∥ c)", "relative_intensity": 14, "raman_active": true, "kinetic_energy": "Y 67%, S 31%"}, {"frequency_cm-1": 222, "symmetry": "B", "relative_intensity": null, "raman_active": false, "kinetic_energy": "S 85%"}, {"frequency_cm-1": 223, "symmetry": "E2", "relative_intensity": null, "raman_active": true, "kinetic_energy": "S 79%, Y 19%"}, {"frequency_cm-1": 225, "symmetry": "E1 (⊥ c)", "relative_intensity": 13, "raman_active": true, "kinetic_energy": "S 93%"}, {"frequency_cm-1": 231, "symmetry": "E2", "relative_intensity": null, "raman_active": true, "kinetic_energy": "S 88%"}, {"frequency_cm-1": 232, "symmetry": "A (∥ c)", "relative_intensity": 21, "raman_active": true, "kinetic_energy": "S 74%, Y 24%"}, {"frequency_cm-1": 239, "symmetry": "E1 (⊥ c)", "relative_intensity": 12, "raman_active": true, "kinetic_energy": "S 92%"}, {"frequency_cm-1": 251, "symmetry": "E1 (⊥ c)", "relative_intensity": 4, "raman_active": true, "kinetic_energy": "S 98%"}, {"frequency_cm-1": 254, "symmetry": "B", "relative_intensity": null, "raman_active": false, "kinetic_energy": "S 68%, Y 26%", "motion": "shifts BeS₄ groups"}, {"frequency_cm-1": 257, "symmetry": "E2", "relative_intensity": null, "raman_active": true, "kinetic_energy": "S 86%"}, {"frequency_cm-1": 267, "symmetry": "E1 (⊥ c)", "relative_intensity": 31, "raman_active": true, "kinetic_energy": "S 89%"}, {"frequency_cm-1": 271, "symmetry": "A (∥ c)", "relative_intensity": 61, "raman_active": true, "kinetic_energy": "Cr 51%, S 48%", "motion": "stretches Cr–S"}, {"frequency_cm-1": 274, "symmetry": "E2", "relative_intensity": null, "raman_active": true, "kinetic_energy": "S 69%, Cr 29%", "motion": "stretches Cr–S"}, {"frequency_cm-1": 287, "symmetry": "E2", "relative_intensity": null, "raman_active": true, "kinetic_energy": "S 92%", "motion": "stretches Cr–S"}, {"frequency_cm-1": 296, "symmetry": "E2", "relative_intensity": null, "raman_active": true, "kinetic_energy": "S 91%"}, {"frequency_cm-1": 301, "symmetry": "E1 (⊥ c)", "relative_intensity": 54, "raman_active": true, "kinetic_energy": "S 81%"}, {"frequency_cm-1": 303, "symmetry": "B", "relative_intensity": null, "raman_active": false, "kinetic_energy": "S 98%"}, {"frequency_cm-1": 316, "symmetry": "A (∥ c)", "relative_intensity": 3, "raman_active": true, "kinetic_energy": "S 95%", "motion": "bends BeS₄ groups"}, {"frequency_cm-1": 323, "symmetry": "B", "relative_intensity": null, "raman_active": false, "kinetic_energy": "S 68%, Cr 31%", "motion": "stretches Cr–S"}, {"frequency_cm-1": 332, "symmetry": "A (∥ c)", "relative_intensity": 7, "raman_active": true, "kinetic_energy": "S 95%", "motion": "stretches Cr–S"}, {"frequency_cm-1": 334, "symmetry": "B", "relative_intensity": null, "raman_active": false, "kinetic_energy": "S 96%", "motion": "bends BeS₄ groups"}, {"frequency_cm-1": 338, "symmetry": "A (∥ c)", "relative_intensity": 9, "raman_active": true, "kinetic_energy": "S 96%", "motion": "stretches Be–S symmetrically"}, {"frequency_cm-1": 349, "symmetry": "B", "relative_intensity": null, "raman_active": false, "kinetic_energy": "S 83%", "motion": "stretches Be–S symmetrically"}, {"frequency_cm-1": 353, "symmetry": "E1 (⊥ c)", "relative_intensity": 2, "raman_active": true, "kinetic_energy": "S 59%, Cr 36%", "motion": "stretches Cr–S"}, {"frequency_cm-1": 502, "symmetry": "E1 (⊥ c)", "relative_intensity": 72, "raman_active": true, "kinetic_energy": "Be 86%", "motion": "stretches Be–S antisymmetrically"}, {"frequency_cm-1": 521, "symmetry": "E2", "relative_intensity": null, "raman_active": true, "kinetic_energy": "Be 83%, S 16%", "motion": "stretches Be–S antisymmetrically"}, {"frequency_cm-1": 531, "symmetry": "A (∥ c)", "relative_intensity": 53, "raman_active": true, "kinetic_energy": "Be 89%", "motion": "stretches Be–S antisymmetrically"}, {"frequency_cm-1": 542, "symmetry": "B", "relative_intensity": null, "raman_active": false, "kinetic_energy": "Be 89%", "motion": "stretches Be–S antisymmetrically"}]}, "structure": {"cell": {"a": 9.592, "c": 6.021}, "sites": [["Y", "6c", 0.1534, 0.3952, 0], ["Be", "2b", "1/3", "2/3", 0.4135], ["Cr", "2a", 0, 0, 0.3311], ["S", "2b", "1/3", "2/3", 0.7634], ["S", "6c", 0.0957, 0.2266, 0.5875], ["S", "6c", 0.1017, 0.5806, 0.279]], "relaxed_in": "r²SCAN", "starting_structure": "a calculated one from the Materials Project"}, "ground_state": {"method": "r²SCAN", "program": "dft", "energy_above_hull_meV_per_atom": 48, "magnetic_order": "antiferromagnetic"}, "notes_on_the_results": {"notes": ["The Born charges, as means over directions and each element's atoms, are 3.99 for Y, 1.68 for Be, 2.16 for Cr and −2.26 for S. A line's dipole needn't follow from the mean Born charges, since their principal values run from 3.22 to 4.98 for Y, from 1.36 to 3.76 for Cr and from −3.01 to −1.67 for S.", "The remaining notes are on the crystal's structure and ground state.", "Without a U, the gap in r²SCAN of a compound with moments on an open d shell can be several times too narrow."]}, "run_times": {"this_property": ["r²SCAN finite-difference Γ-point phonons with their ground state (24 atoms, 80 k-points, spin-polarised): 21 min on 16 vCPUs (AMD EPYC).", "r²SCAN single point with Berry-phase polarisation, 25 runs (24 atoms, 96 k-points, spin-polarised): 17 to 93 s each on 16 vCPUs (AMD EPYC), summing to 25 min.", "HSE06 single point (24 atoms, 36 k-points, spin-polarised): 1.8 min on 16 vCPUs (AMD EPYC).", "HSE06 DFPT permittivity and Born charges with their ground state (24 atoms, 36 k-points, further k-points of its own for the field's response, spin-polarised): 16 min on 32 vCPUs (AMD EPYC).", "Together these used 21 vCPU-hours."]}}